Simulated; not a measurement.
{"formula": "C24H16N2", "space_group": "Cm", "property": "Bader charges", "method": {"name": "r²SCAN+rVV10, with Bader's analysis of the density", "program": "our DFT code", "known_error": "In our tests on over 100 crystals, our DFT code's and VASP's mean charges of an element differed by 0.01 e in the median, and by about 0.3 e at most, in perchlorates, where our DFT code's match a calculation with all the electrons."}, "notes": ["Sites are numbered by element in the order of the structure's list, and are given only where an element's atoms differ by 0.05 e or more.", "A Bader charge is not an oxidation state: in a salt it's usually smaller, and in an alloy it also counts how the atoms share the space.", "Our own script averages the atoms' charges, and gives any maximum of the density on a bond between two like atoms of a non-metal or metalloid to those atoms.", "The remaining notes are on the crystal's structure and ground state.", "In a crystal of molecules, the gap in r²SCAN+rVV10 was typically 35 to 45% narrower than by G₀W₀ in our tests."], "structure": {"cell": {"a": 8.63, "b": 24.317, "c": 3.8, "beta": 103.31}, "sites": [["C", "2a", 0, 0, 0], ["C", "2a", 0.2946, 0, 0.8251], ["C", "4b", 0.0171, 0.3322, 0.874], ["C", "4b", 0.0636, 0.4201, 0.1904], ["C", "4b", 0.0732, 0.0495, 0.9565], ["C", "4b", 0.1794, 0.3192, 0.0114], ["C", "4b", 0.2206, 0.4063, 0.3192], ["C", "4b", 0.2218, 0.0501, 0.8691], ["C", "4b", 0.2525, 0.1893, 0.5461], ["C", "4b", 0.2798, 0.3557, 0.2271], ["C", "4b", 0.2935, 0.1037, 0.8116], ["C", "4b", 0.4089, 0.2045, 0.659], ["C", "4b", 0.458, 0.1157, 0.9578], ["H", "2a", 0.4062, 0, 0.7404], ["H", "2a", 0.8856, 0, 0.0729], ["H", "4b", 0.0183, 0.4581, 0.2739], ["H", "4b", 0.0182, 0.0883, 0.9957], ["H", "4b", 0.1663, 0.217, 0.3825], ["H", "4b", 0.2232, 0.2798, 0.941], ["H", "4b", 0.2996, 0.4341, 0.4993], ["H", "4b", 0.4048, 0.3462, 0.3336], ["H", "4b", 0.449, 0.2444, 0.588], ["N", "4b", 0.1947, 0.1401, 0.6195]], "relaxed_in": "r²SCAN+rVV10", "starting_structure": "a measured one from the Crystallography Open Database"}, "values": {"mean_charges_e": {"C": 0.07, "H": 0.06, "N": -1.29}, "charges_of_unlike_sites_e": {"C1": -0.04, "C2": -0.04, "C3": -0.01, "C4": -0.04, "C5": -0.02, "C6": -0.04, "C7": -0.03, "C8": -0.01, "C9": 0.51, "C10": -0.04, "C11": 0.62, "C12": -0.04, "C13": -0.02}, "mean_basin_volumes_Å3": {"C": 10.2, "H": 6.5, "N": 15.8}}, "ground_state": {"method": "r²SCAN+rVV10", "program": "our DFT code", "energy_above_hull_meV_per_atom": 182, "magnetic_order": "none"}, "run_times": {"this_property": ["Our DFT code, r²SCAN+rVV10 single point with Bader charges (42 atoms, 112 k-points): 32 s on 16 vCPUs (Intel Xeon)."]}}